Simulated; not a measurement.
{"formula": "Sr2CeHfO6", "space_group": "P2_1/c", "property": "orbital make-up of the electronic states", "method": {"name": "r²SCAN, with Löwdin's projections of the states", "program": "our DFT code", "known_error": "In our tests on 61 crystals, our DFT code and VASP agreed within 0.05 eV on a centre and 1 point on a share nine times in ten, but another choice of orbitals often changes a share by 10 to 60% of itself, and typically moves a centre by 0.1 eV, or by 0.3 for an early metal's d and 0.7 for a metal's p."}, "notes": ["Our DFT code projects the states on free atoms' orbitals, made orthogonal by Löwdin's method, and our own script averages over energy, so counts and shares are approximate.", "A shell's centre is the mean energy of the middle 80% of its filled states, over all its element's atoms, and its marks are the means around their 10% and 90% points. Its count includes its share of the bonds, so a formally empty shell has one too.", "What a shell has below the lowest energy that is counted, as in the 2s bands of N, O and F, is left out, so its count can be short.", "Energies are from the valence-band top, and states are counted down to −12 eV. A shell may have gaps between its marks, so its centre is a mean and needn't be a level. Weight in a distant band can pull a mark far out, and the centre too.", "The shares of the highest filled and the lowest empty state are means over any states that are degenerate with them. Those within 0.3 eV can differ, since a flatter band nearby can outweigh that state.", "The rest of the states lies in shells that aren't named, such as most elements' outer s, or in no orbital, as between the atoms. Most metals' empty p shells aren't projected on, so their neighbours' counts and shares take in part of that weight.", "The empty d shell of Sr is projected on for the shares, and not for the counts.", "The d shells of Sr and Ce are wide enough to take in part of the neighbours' states, so their weight in the filled states can be too high.", "These states are calculated without spin–orbit coupling, which would split Ce 4f and Hf 5d.", "The remaining notes are on the crystal's structure and ground state.", "The gap in r²SCAN is typically 20 to 30% too narrow, by our tests."], "values": {"filled_shells": {"Ce 5d": {"electrons_per_atom": 1.5, "centre_eV": -2.25, "lower_mark_eV": -3.2, "upper_mark_eV": -1.0}, "Ce 4f": {"electrons_per_atom": 0.9, "centre_eV": -0.89, "lower_mark_eV": -2.2, "upper_mark_eV": -0.2}, "Hf 5d": {"electrons_per_atom": 1.7, "centre_eV": -2.4, "lower_mark_eV": -3.1, "upper_mark_eV": -1.4}, "O 2p": {"electrons_per_atom": 5.0, "centre_eV": -1.38, "lower_mark_eV": -2.8, "upper_mark_eV": -0.3}}, "shares_within_0.3_eV_of_the_valence_band_top_percent": {"O 2p": 88, "Ce 4f": 4, "Sr 4d": 2, "the rest": 5}, "shares_within_0.3_eV_of_the_conduction_band_bottom_percent": {"Ce 4f": 98, "O 2p": 1, "Hf 5d": 1}, "shares_of_the_highest_filled_state_percent": {"O 2p": 90, "Ce 4f": 4, "Sr 4d": 1, "the rest": 5}, "shares_of_the_lowest_empty_state_percent": {"Ce 4f": 99, "Sr 4d": 1}}, "structure": {"cell": {"a": 5.889, "b": 5.995, "c": 10.226, "beta": 124.97}, "sites": [["Sr", "4e", 0.2603, 0.0412, 0.7497], ["Ce", "2a", 0, 0, 0], ["Hf", "2d", 0.5, 0, 0.5], ["O", "4e", 0.1681, 0.0312, 0.2597], ["O", "4e", 0.2642, 0.6993, 0.0476], ["O", "4e", 0.3536, 0.2163, 0.0503]], "relaxed_in": "r²SCAN", "starting_structure": "a calculated one from the Alexandria database"}, "ground_state": {"method": "r²SCAN", "program": "our DFT code", "energy_above_hull_meV_per_atom": 27, "magnetic_order": "none"}, "run_times": {"this_property": ["Our DFT code, r²SCAN single point with density of states, 2 runs (20 atoms, 75 k-points, 700-point k-mesh for the density of states): 66 s to 1.9 min each on 16 vCPUs (Intel Xeon).", "Of these, the runs added for the analysis of the shells (methods run: r²SCAN) used 30 vCPU-minutes.", "Of these, the runs added for the analysis of the band edges (methods run: r²SCAN) used 18 vCPU-minutes.", "A calculation may also rest on runs that weren't added for it."]}}